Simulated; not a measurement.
{"formula": "FrPb2F5", "space_group": "I4/mmm", "property": "refractive index and optical absorption", "method": {"name": "r²SCAN with spin–orbit coupling, by independent particles, with the shift that would give HSE06's gap without the coupling, and without excitons, local fields or phonons", "program": "dft", "known_error": "In our tests it missed 15 measured gaps of compounds of Tl, Pb or Bi by 0.4 eV on average, mostly too low, and eight refractive indices were 4% too high."}, "notes": ["Each transition is smeared by 0.1 eV, which limits how well an onset is placed.", "Local fields would lower the index and the absorption most for light polarised perpendicular to its layers. In our tests on four layered semiconductors, that index less the one within the layers was 0.2 to 0.6 too high, so a large birefringence may be half the real one, and a small one many times too small or of the wrong sign.", "In our tests on five halides of Tl or Pb, HSE06's gap with the coupling was 0.4 to 1.0 eV narrower than the measured one.", "The remaining notes are on the crystal's structure and ground state.", "Nearly all the compounds of Fr from which the hull is built are copies of like elements' compounds, so a missing competing phase is likelier than usual.", "Without spin–orbit coupling, the gap in r²SCAN+rVV10 of a halide of Tl or Pb is typically about 10% too narrow.", "With spin–orbit coupling a gap in r²SCAN+rVV10 is usually too narrow, so it needn't be nearer the real one than the gap without."], "values": {"refractive_index_at_long_wavelengths": 1.85, "electronic_permittivity": 3.41, "refractive_index_at_589_nm": 1.89, "refractive_index_at_589_nm_by_polarisation": {"across c": 1.92, "along c": 1.84}, "birefringence_at_long_wavelengths": 0.067, "birefringence_at_589_nm": 0.08, "abbe_number": 24, "onset_of_direct_absorption_at_1_per_μm_eV": 4.17, "onset_above_band_gap_eV": 0.0, "onset_of_direct_absorption_at_10_per_μm_eV": 4.69, "direct_absorption_at_589_nm_per_μm": 0, "efficiency_of_an_ideal_solar_cell_0.5_μm_thick_by_direct_absorption_percent": 0.0}, "structure": {"cell": {"a": 4.732, "c": 13.626}, "sites": [["Fr", "2a", 0, 0, 0], ["Pb", "4e", 0, 0, 0.3286], ["F", "2b", 0, 0, 0.5], ["F", "8g", 0, 0.5, 0.1432]], "relaxed_in": "r²SCAN+rVV10", "starting_structure": "a guess, made by putting other elements into another crystal's structure, with its cell estimated from like compounds, by learned potentials and a fit to DFT's volumes"}, "ground_state": {"method": "r²SCAN+rVV10", "program": "dft", "energy_above_hull_meV_per_atom": 25, "magnetic_order": "none"}, "notes_on_the_results": {"notes": ["Every transition is moved up by 0.65 eV, which without the coupling would make the least direct gap 4.73 eV, as in HSE06. The coupling narrows r²SCAN's least direct gap by 0.56 eV, to 3.52 eV, which the shift makes 4.17 eV. It narrows r²SCAN's band gap by 0.56 eV, and the same change turns the 4.73 eV in HSE06 into 4.17 eV.", "Some polarisation reaches 1 per μm at 4.17 eV, and at 4.27 eV all of them do, a spread of 0.11 eV. By axis, it is first reached at 4.17 eV across c and 4.27 eV along c.", "Up to 11 eV, the mean ε₂, smoothed by 0.1 eV, has peaks of 3.4 at 5.5 eV, 3.1 at 6.2 eV, 3.3 at 7.4 eV and 3.3 at 8.3 eV.", "Without the coupling, by the same functional and shift, absorption would reach 1 per μm at 4.73 eV, which is at its band gap of 4.73 eV; the spread between polarisations would be 0.75 eV; the index at 589 nm would be 1.85; the Abbe number would be 29.8; a film's efficiency would be 0.0%."]}, "run_times": {"this_property": ["r²SCAN single point, 2 runs (8 atoms): 7 s (75 k-points) and 11 s (243 k-points) on 4 vCPUs (Intel Xeon).", "r²SCAN single point with band energies, 2 runs (8 atoms, 75 k-points): 8 s (bands at 4 k-points) and 13 s (bands at 55 k-points) on 4 vCPUs (Intel Xeon).", "HSE06 single point with band energies (8 atoms, 32 k-points, bands at 2 k-points): 21 s on 16 vCPUs (Intel Xeon).", "r²SCAN+SOC single point with band energies (8 atoms, 75 k-points, with a search for the band edges over many further k-points): 26 s on 16 vCPUs (Intel Xeon).", "r²SCAN+SOC single point with independent-particle optics (8 atoms, 147 k-points, 18,375-point k-mesh for the optics, 62 empty bands): 27 min on 32 vCPUs (Intel Xeon).", "r²SCAN single point with independent-particle optics (8 atoms, 147 k-points, 18,375-point k-mesh for the optics, 31 empty bands): 5.8 min on 16 vCPUs (Intel Xeon).", "r²SCAN single point with independent-particle optics (8 atoms, 100 k-points, 31 empty bands, k·p interpolation between the k-points): 2.8 min on 4 vCPUs (Intel Xeon).", "Together these used 17 vCPU-hours."]}}